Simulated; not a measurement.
{"case": "H as an interstitial at the interface of SiO₂ on Si₀.₅Ge₀.₅(001)", "method": "The results below are calculated by density functional theory, and not measured. Each follows the name of its functional. The learned potential PET-MAD relaxed 372 starting structures. From its lowest, the roomiest holes and displacements of the best, r²SCAN in our DFT code (PAW, 500 eV, Gaussian smearing of 0.1 eV) relaxed 40 to 0.02 eV/Å on a shifted 3×3 k-mesh, and gave the listed sites' values on 5×5. The slab has a dipole correction. Its two ends are held, at the distance that PET-MAD's relaxation or else the clean cell gave, unless r²SCAN's stress across it was over 0.3 GPa and so reset that. HSE06, also in our DFT code, ran on the whole cell at r²SCAN's structures. Its value is its difference from r²SCAN on 2×2, added to r²SCAN's. Taking that on 2×2 with another shift instead moves the energies and shifts that are given by up to 0.01 eV. For the lower density, only each region's lowest site, and any undistorted rival of a distorted one, were relaxed again by r²SCAN in a wider cell, with spin where they had it and values on 3×3. The meshes leave a change of under about 0.03 eV between the densities unresolved. A site has spin only where a moment is given, but HSE06 also allows it on the others that have no wide gap. Nothing has spin–orbit coupling.", "check_against_measurements": "This method failed its check against measurements: at Si/SiO₂, r²SCAN missed six segregation energies from silicon's interior by 0.46 eV (root mean square), binding all five donors and acceptors 0.4 to 0.5 eV too weakly, and HSE06 did no better. Four energies that involve the oxide's interior put the dopant 2.5 to 4.6 eV too high there, and five potential steps missed measured changes in the band offset, mostly at unknown densities of dopant, by 1.06 eV, against 0.64 eV for guessing no change. No measurement tested the offsets themselves, which site is lowest, or any interface but SiO₂ on Si and on SiC.", "numerical_checks": "In 13 cases at insulators, r²SCAN single points in VASP came within 0.06 eV of our DFT code's for one segregation energy each and any shift, and a finer k-mesh moved those by up to 0.03 eV. A longer search found one lower site for that energy, of N by 0.18 eV, and a form of Se in Si that only a dense sheet can take.", "limits": "This is one ordered interface at 0 K, with one dopant atom in each cell. It has no steps, dislocations, vacancies, clusters or second phases, which can dominate a real sample, and nothing tests whether so much of the dopant would dissolve.", "interface": "Calculated figures here are r²SCAN's, unless another method is named. The slab has 30 Å of Si₀.₅Ge₀.₅(001), at r²SCAN's lattice constant (a = 5.549 Å), under 16 Å of SiO₂. The Si₀.₅Ge₀.₅ is an ordered stand-in for the random alloy, in which every atom has two Ge and two Si neighbours. Its top plane was made of pure Si, so that no Ge bonds to O. The oxide is one small network of SiO₄ tetrahedra, of about 2.2 g/cm³ on average, which stands in for the glass but repeats with the cell. The middle of its widest cage is about 3.0 Å from the nearest atom. No bond dangles, and hydrogen closes both outer faces. The cell has four Si atoms that bond both to O and to the semiconductor, with which they are counted. They lie in one plane, and each has two O neighbours. Two O atoms each bridge two of them. It is from 144 networks that were annealed by switching bonds under a model of springs. Of the denser ones, the learned potential PET-MAD picked and annealed four of low energy, and r²SCAN's energies chose among those. A real interface has many local structures, and this is only one. It was relaxed in r²SCAN with its top free, and its outer atoms at both ends are held from then on. Two dozen coolings of 3 ps with PET-MAD, which began at 700 to 1900 K, all returned to it.", "definitions": "The segregation energy is that of the cell with H on the lowest site found at the interface, less that with it on the lowest found in one side's interior, both as an interstitial. It is negative where the dopant prefers the interface, which reaches from about 3.9 Å under the boundary to 3.4 Å over it. The boundary is the height at which Si₀.₅Ge₀.₅, below, meets SiO₂. The energies in sites count from that lowest site at the interface. Every cell is neutral and has one dopant, so in an interior too the dopants form a sheet. Its carriers can pass to the other side, 1 to 2 nm away, so that reference isn't a bulk crystal's at a set Fermi level. The shift, or potential step, is the rise that the dopant gives to the bands of SiO₂ against those of Si₀.₅Ge₀.₅, from the electrostatic potential at each side's deep atoms. H was also tried in place of Ge, O or Si, with DFT only where the potential put that near the lowest. Sites that replace different atoms are compared at the chemical potentials that the crystals Si, Ge and SiO₂ set, which is the oxygen-poor limit, with silica or germania in the quartz form.", "warnings": ["Some of these results are doubtful; see the notes after them."], "dopant_density_in_1e14_per_cm2": 1.62, "segregation_energy_eV": {"from the interior of Si₀.₅Ge₀.₅": {"r2SCAN": -0.32, "HSE06": -0.36}, "from the interior of SiO₂": {"r2SCAN": null, "HSE06": null}}, "potential_step_eV": {"r2SCAN": -0.13, "HSE06": -0.13}, "lowest_site_at_the_interface": {"relaxed_in": "r2SCAN", "place": "the interface", "sort": "as an interstitial", "height_over_the_boundary_A": -0.3, "neighbours": "1 Si at 1.49 Å", "moment_muB": {"r2SCAN": 1.0}}, "partition_energy_eV": {"inside SiO₂ less inside Si₀.₅Ge₀.₅": {"r2SCAN": null, "HSE06": null}}, "at_a_lower_density_in_r2SCAN": {"dopant_density_in_1e14_per_cm2": 0.81, "segregation_energy_eV": {"from the interior of Si₀.₅Ge₀.₅": -0.23, "from the interior of SiO₂": null}, "potential_step_eV": -0.1, "neighbours_at_the_interface": "1 Si at 1.52 Å"}, "over_all_sorts_of_site_in_r2SCAN": {"lowest_sort": {"at the interface": "in place of O", "inside Si₀.₅Ge₀.₅": "as an interstitial"}, "segregation_energy_eV": {"from the interior of Si₀.₅Ge₀.₅": -0.78}, "potential_step_eV": -0.13}, "sites": [{"relaxed_in": "r2SCAN", "place": "the interior of Si₀.₅Ge₀.₅", "sort": "as an interstitial", "height_over_the_boundary_A": -13.6, "neighbours": "2 Si at 1.63 Å", "counts_as_the_interface": false, "energy_eV": {"r2SCAN": 0.33}}, {"relaxed_in": "r2SCAN", "place": "the interior of Si₀.₅Ge₀.₅", "sort": "as an interstitial", "height_over_the_boundary_A": -13.6, "neighbours": "1 Si at 1.60 Å and 1 Ge at 1.68 Å", "counts_as_the_interface": false, "energy_eV": {"r2SCAN": 0.32, "HSE06": 0.36}}, {"relaxed_in": "r2SCAN", "place": "the interface", "sort": "as an interstitial", "height_over_the_boundary_A": -0.3, "neighbours": "1 Si at 1.49 Å", "moment_muB": {"r2SCAN": 1.0}, "counts_as_the_interface": true, "energy_eV": {"r2SCAN": 0.0, "HSE06": 0.0}, "potential_step_eV": {"r2SCAN": -0.14, "HSE06": -0.13}}, {"relaxed_in": "r2SCAN", "place": "the interface", "sort": "as an interstitial", "height_over_the_boundary_A": -0.3, "neighbours": "1 Si at 1.49 Å", "moment_muB": {"r2SCAN": 1.0}, "counts_as_the_interface": true, "energy_eV": {"r2SCAN": 0.0, "HSE06": 0.0}, "potential_step_eV": {"r2SCAN": -0.13, "HSE06": -0.13}}, {"relaxed_in": "r2SCAN", "place": "the interface", "sort": "as an interstitial", "height_over_the_boundary_A": -0.2, "neighbours": "1 Si at 1.49 Å", "largest_move_of_another_atom_A": 0.7, "moment_muB": {"r2SCAN": 1.0}, "counts_as_the_interface": true, "energy_eV": {"r2SCAN": 0.14}, "potential_step_eV": {"r2SCAN": -0.11}}, {"relaxed_in": "r2SCAN", "place": "the interface", "sort": "as an interstitial", "height_over_the_boundary_A": 0.1, "neighbours": "1 Si at 1.49 Å", "largest_move_of_another_atom_A": 1.3, "moment_muB": {"r2SCAN": 1.0}, "counts_as_the_interface": true, "energy_eV": {"r2SCAN": 0.06}, "potential_step_eV": {"r2SCAN": 0.05}}, {"relaxed_in": "r2SCAN", "place": "the interface", "sort": "in place of O", "height_over_the_boundary_A": 0.7, "neighbours": "1 Si at 1.49 Å", "replaces_atom": 153, "moved_off_that_site_A": 0.9, "moment_muB": {"r2SCAN": 1.0}, "counts_as_the_interface": true, "energy_eV": {"r2SCAN": -0.46, "HSE06": -0.49}, "potential_step_eV": {"r2SCAN": -0.13, "HSE06": -0.14}}, {"relaxed_in": "r2SCAN", "place": "the interior of SiO₂", "sort": "in place of O", "height_over_the_boundary_A": 8.6, "neighbours": "1 Si at 1.48 Å", "replaces_atom": 160, "moved_off_that_site_A": 0.5, "moment_muB": {"r2SCAN": 1.0}, "counts_as_the_interface": false, "energy_eV": {"r2SCAN": 0.74}, "raises_the_upper_ends_levels_against_the_lowers_by_eV": {"r2SCAN": 0.11}}, {"relaxed_in": "r2SCAN", "place": "the interior of SiO₂", "sort": "as an interstitial", "height_over_the_boundary_A": 9.8, "neighbours": "none within bonding distance", "moment_muB": {"r2SCAN": 1.0}, "counts_as_the_interface": false, "energy_eV": {"r2SCAN": 0.89, "HSE06": 0.88}}], "change_in_an_electrons_potential_energy": {"about": "In r²SCAN, with the dopant on that lowest site: the median over the other atoms in slices of 4 Å, against the deep atoms of Si₀.₅Ge₀.₅.", "height_over_the_boundary_A": [-29, -25, -22, -18, -14, -10, -6, -2, 2, 6, 10, 14], "eV": [0.0, 0.0, 0.0, 0.0, 0.0, 0.0, -0.02, -0.04, -0.11, -0.13, -0.13, -0.13]}, "why_null": ["For r²SCAN's segregation energy from SiO₂, HSE06's segregation energy from SiO₂, r²SCAN's partition energy, HSE06's partition energy and the lower density's energy from SiO₂: such values for the interior of SiO₂ missed measurements by 2.5 eV or more, so the calculated energies in the oxide are given only in sites."], "structures": {"about": "Cartesian positions in Å, both relaxed in r²SCAN. The doped one has the lowest site at the interface, and began with the dopant displaced on a site that was already among the lowest. Atoms count from 1.", "cell": [[7.8476, 0.0, 0.0], [0.0, 7.8476, 0.0], [0.0, 0.0, 60.2923]], "boundary_z": 37.01, "held_atoms": [81, 82, 83, 84, 85, 86, 87, 88, 89, 90, 91, 92, 93, 94, 95, 96, 100, 104, 105, 116, 118, 119, 120, 121, 128, 129, 136, 147, 151, 164], "clean": ["Si 3.935 1.485 36.465", "Si 3.934 6.178 36.492", "Si 0.022 1.631 36.516", "Si 7.799 6.354 36.513", "Si 5.907 1.876 35.210", "Ge 5.880 5.977 35.155", "Ge 1.969 1.931 35.192", "Si 1.937 5.871 35.258", "Ge 5.925 3.896 33.881", "Si 5.856 0.029 33.719", "Ge 1.991 7.792 33.775", "Si 1.926 3.933 33.876", "Ge 3.903 3.900 32.489", "Si 3.929 0.024 32.372", "Ge 7.838 7.802 32.385", "Si 0.021 3.930 32.461", "Si 3.930 1.968 31.041", "Ge 3.905 5.878 31.046", "Ge 7.832 1.985 31.045", "Si 0.022 5.831 31.035", "Si 5.863 1.946 29.663", "Ge 5.907 5.883 29.653", "Ge 1.979 1.999 29.646", "Si 1.946 5.841 29.654", "Ge 5.908 3.891 28.256", "Si 5.863 0.013 28.283", "Ge 1.985 7.820 28.283", "Si 1.940 3.941 28.245", "Ge 3.904 3.894 26.869", "Si 3.944 0.013 26.889", "Ge 7.826 7.821 26.893", "Si 0.017 3.939 26.867", "Si 3.944 1.930 25.491", "Ge 3.903 5.905 25.492", "Ge 7.826 1.972 25.492", "Si 0.017 5.866 25.491", "Si 5.866 1.933 24.104", "Ge 5.906 5.907 24.102", "Ge 1.983 1.974 24.104", "Si 1.941 5.864 24.106", "Ge 5.907 3.897 22.720", "Si 5.865 0.016 22.711", "Ge 1.983 7.820 22.713", "Si 1.941 3.939 22.720", "Ge 3.901 3.898 21.332", "Si 3.943 0.016 21.325", "Ge 7.826 7.822 21.326", "Si 0.019 3.939 21.331", "Si 3.942 1.939 19.941", "Ge 3.902 5.902 19.941", "Ge 7.826 1.980 19.941", "Si 0.019 5.861 19.941", "Si 5.865 1.939 18.554", "Ge 5.906 5.903 18.552", "Ge 1.982 1.981 18.552", "Si 1.941 5.862 18.554", "Ge 5.907 3.898 17.164", "Si 5.864 0.017 17.167", "Ge 1.983 7.822 17.166", "Si 1.940 3.941 17.165", "Ge 3.901 3.900 15.779", "Si 3.943 0.017 15.777", "Ge 7.824 7.824 15.780", "Si 0.019 3.941 15.776", "Si 3.941 1.941 14.391", "Ge 3.903 5.904 14.390", "Ge 7.827 1.979 14.390", "Si 0.017 5.865 14.391", "Si 5.864 1.942 13.008", "Ge 5.907 5.904 12.999", "Ge 1.983 1.980 12.999", "Si 1.940 5.866 13.008", "Ge 5.915 3.896 11.613", "Si 5.855 0.023 11.621", "Ge 1.991 7.820 11.613", "Si 1.932 3.947 11.621", "Ge 3.897 3.902 10.248", "Si 3.947 0.019 10.216", "Ge 7.821 7.825 10.248", "Si 0.023 3.943 10.216", "Si 3.924 1.962 8.850", "Ge 3.924 5.886 8.850", "Ge 0.000 1.962 8.850", "Si 0.000 5.886 8.850", "Si 5.886 1.962 7.463", "Ge 5.886 5.886 7.463", "Ge 1.962 1.962 7.463", "Si 1.962 5.886 7.463", "H 5.886 0.808 6.528", "H 5.886 3.116 6.528", "H 5.886 4.697 6.500", "H 5.886 7.075 6.500", "H 1.962 3.151 6.500", "H 1.962 0.773 6.500", "H 1.962 7.040 6.528", "H 1.962 4.732 6.528", "Si 3.317 4.917 39.231", "Si 2.543 6.625 47.849", "Si 4.702 6.402 43.521", "Si 1.276 5.886 52.466", "Si 2.407 2.810 44.075", "Si 6.101 1.882 45.882", "Si 5.127 5.834 49.516", "Si 1.563 0.877 51.573", "Si 4.183 4.765 52.261", "Si 7.362 7.456 44.523", "Si 4.293 2.177 39.441", "Si 2.154 5.763 45.045", "Si 3.389 7.517 41.107", "Si 3.296 1.524 46.653", "Si 0.172 6.763 49.862", "Si 5.273 3.320 43.318", "Si 0.854 0.900 42.207", "Si 5.178 2.858 48.457", "Si 0.302 4.100 38.575", "Si 4.535 1.782 51.199", "Si 6.879 2.539 40.665", "H 0.487 5.499 53.637", "H 5.272 0.819 52.019", "H 4.815 5.151 53.525", "H 0.978 2.011 52.295", "O 3.849 2.551 43.381", "O 1.325 2.146 43.108", "O 6.036 3.032 44.728", "O 1.849 4.416 38.824", "O 2.557 5.582 46.606", "O 3.882 6.501 48.743", "O 3.007 1.284 50.965", "O 4.755 5.722 51.084", "O 6.176 2.803 42.092", "O 2.504 0.290 47.296", "O 5.855 1.844 39.630", "O 2.329 2.160 45.544", "O 5.380 4.380 48.894", "O 4.597 7.319 42.179", "O 0.367 5.742 51.118", "O 0.260 1.508 40.841", "O 7.404 3.920 40.001", "O 7.552 0.121 43.010", "O 7.289 0.845 45.562", "O 0.726 6.501 44.964", "O 0.561 0.410 50.374", "O 3.892 2.276 37.886", "O 5.930 6.730 44.507", "O 3.322 6.622 44.335", "O 2.057 4.368 44.255", "O 1.745 7.447 52.578", "O 3.289 6.204 40.185", "O 1.200 6.335 48.694", "O 6.322 2.523 47.353", "O 2.573 4.925 52.368", "O 7.542 5.377 37.798", "O 0.031 0.067 37.059", "O 2.003 7.670 41.910", "O 5.282 1.914 49.764", "O 6.485 6.703 49.354", "O 0.110 2.722 37.735", "O 4.013 3.675 40.016", "O 3.507 1.010 40.217", "O 4.687 1.076 45.939", "O 4.097 5.304 37.863", "O 3.887 7.760 36.923", "O 4.933 4.870 43.086", "O 4.521 3.218 51.947", "O 3.714 2.624 47.778"], "doped": ["Si 3.872 1.523 36.417", "Si 4.026 6.205 36.363", "Si -0.157 1.916 36.569", "Si 7.596 6.747 36.961", "Si 5.838 2.012 35.145", "Ge 6.078 6.100 35.196", "Ge 1.866 1.935 35.214", "Si 2.237 5.798 34.921", "Ge 5.998 4.021 33.839", "Si 5.919 0.115 33.707", "Ge 2.002 7.840 33.707", "Si 2.006 3.840 33.729", "Ge 4.002 3.915 32.388", "Si 3.985 0.079 32.342", "Ge 7.863 7.853 32.312", "Si 0.070 3.959 32.376", "Si 4.048 1.981 30.946", "Ge 3.935 5.930 30.999", "Ge 7.880 2.020 30.953", "Si 0.057 5.873 30.967", "Si 5.940 1.958 29.543", "Ge 5.937 5.914 29.589", "Ge 2.057 2.035 29.589", "Si 1.987 5.887 29.588", "Ge 5.953 3.927 28.175", "Si 5.920 0.023 28.184", "Ge 2.037 7.860 28.210", "Si 1.992 3.977 28.183", "Ge 3.947 3.925 26.791", "Si 3.989 0.038 26.805", "Ge 7.884 7.840 26.805", "Si 0.069 3.970 26.795", "Si 3.984 1.958 25.411", "Ge 3.944 5.930 25.407", "Ge 7.868 2.000 25.416", "Si 0.071 5.887 25.405", "Si 5.906 1.958 24.024", "Ge 5.951 5.929 24.022", "Ge 2.022 1.998 24.022", "Si 1.986 5.883 24.013", "Ge 5.944 3.920 22.636", "Si 5.902 0.038 22.631", "Ge 2.019 7.844 22.628", "Si 1.979 3.957 22.630", "Ge 3.939 3.915 21.243", "Si 3.979 0.035 21.241", "Ge 7.860 7.841 21.240", "Si 0.054 3.957 21.243", "Si 3.974 1.956 19.852", "Ge 3.932 5.920 19.854", "Ge 7.855 1.997 19.852", "Si 0.049 5.878 19.853", "Si 5.893 1.953 18.462", "Ge 5.935 5.917 18.463", "Ge 2.011 1.995 18.463", "Si 1.969 5.877 18.465", "Ge 5.930 3.912 17.073", "Si 5.887 0.030 17.074", "Ge 2.006 7.836 17.075", "Si 1.964 3.955 17.075", "Ge 3.922 3.911 15.686", "Si 3.964 0.027 15.684", "Ge 7.846 7.834 15.686", "Si 0.041 3.952 15.684", "Si 3.957 1.950 14.297", "Ge 3.919 5.913 14.295", "Ge 7.843 1.989 14.296", "Si 0.033 5.874 14.296", "Si 5.878 1.948 12.912", "Ge 5.921 5.910 12.903", "Ge 1.997 1.986 12.903", "Si 1.954 5.872 12.911", "Ge 5.924 3.901 11.515", "Si 5.864 0.028 11.523", "Ge 2.000 7.825 11.515", "Si 1.941 3.952 11.523", "Ge 3.904 3.903 10.149", "Si 3.954 0.021 10.117", "Ge 7.828 7.827 10.149", "Si 0.030 3.944 10.116", "Si 3.924 1.962 8.749", "Ge 3.924 5.886 8.749", "Ge 0.000 1.962 8.749", "Si 0.000 5.886 8.749", "Si 5.886 1.962 7.361", "Ge 5.886 5.886 7.361", "Ge 1.962 1.962 7.361", "Si 1.962 5.886 7.361", "H 5.886 0.808 6.427", "H 5.886 3.116 6.427", "H 5.886 4.697 6.399", "H 5.886 7.075 6.399", "H 1.962 3.151 6.399", "H 1.962 0.773 6.399", "H 1.962 7.040 6.427", "H 1.962 4.732 6.427", "Si 3.270 5.057 39.125", "Si 2.536 6.620 47.845", "Si 4.653 6.417 43.513", "Si 1.276 5.886 52.466", "Si 2.352 2.805 44.074", "Si 6.068 1.894 45.866", "Si 5.122 5.831 49.513", "Si 1.563 0.877 51.573", "Si 4.183 4.765 52.261", "Si 7.323 7.446 44.516", "Si 4.250 2.289 39.411", "Si 2.106 5.757 45.044", "Si 3.400 7.597 41.076", "Si 3.268 1.528 46.649", "Si 0.169 6.761 49.861", "Si 5.222 3.339 43.321", "Si 0.819 0.878 42.182", "Si 5.162 2.855 48.452", "Si 0.180 4.382 38.673", "Si 4.535 1.782 51.199", "Si 6.857 2.589 40.684", "H 0.487 5.499 53.637", "H 5.272 0.819 52.019", "H 4.815 5.151 53.525", "H 0.978 2.011 52.295", "O 3.801 2.568 43.388", "O 1.287 2.118 43.100", "O 5.989 3.063 44.731", "O 1.743 4.722 38.756", "O 2.545 5.580 46.598", "O 3.877 6.497 48.737", "O 3.007 1.284 50.965", "O 4.755 5.722 51.084", "O 6.118 2.800 42.101", "O 2.490 0.287 47.296", "O 5.832 2.040 39.569", "O 2.288 2.159 45.547", "O 5.370 4.376 48.892", "O 4.566 7.353 42.184", "O 0.367 5.742 51.118", "O 0.180 1.490 40.837", "O 7.476 3.979 40.136", "O 7.547 0.064 42.993", "O 7.253 0.864 45.520", "O 0.673 6.491 44.998", "O 0.561 0.408 50.373", "O 3.823 2.269 37.862", "O 5.879 6.740 44.505", "O 3.260 6.620 44.311", "O 1.988 4.360 44.256", "O 1.745 7.447 52.578", "O 3.381 6.359 40.054", "O 1.195 6.329 48.693", "O 6.299 2.517 47.343", "O 2.573 4.925 52.368", "O 7.261 5.734 38.198", "O -0.369 0.483 37.375", "O 1.979 7.675 41.831", "O 5.274 1.912 49.760", "O 6.482 6.699 49.354", "O -0.059 3.160 37.628", "O 3.883 3.785 39.928", "O 3.532 1.145 40.281", "O 4.654 1.087 45.921", "O 4.062 5.320 37.738", "O 3.871 7.779 36.810", "O 4.886 4.887 43.068", "O 4.521 3.218 51.947", "O 3.695 2.623 47.776", "H 9.046 6.558 36.655"]}, "notes_on_the_results": {"warnings": ["At the interface r²SCAN puts H 0.46 eV lower in place of O, so the main values aren't those of its lowest site.", "In r²SCAN a site at the interface is only 0.06 eV over the interface's lowest and gives a shift of +0.05 eV, so the shift hangs on which is taken."]}, "run_times": ["r²SCAN relaxation in our DFT code, 51 runs (165 to 330 atoms): 161 to 2,048 s each on 16 vCPUs (AMD EPYC).", "search of the dopant's sites with the learned potential PET-MAD (165 atoms): 819 s on 16 vCPUs (AMD EPYC).", "r²SCAN single point in our DFT code, 21 runs (2 to 166 atoms): 7 to 542 s each on 16 vCPUs (AMD EPYC).", "r²SCAN single point in our DFT code, 9 runs (165 to 331 atoms): 165 to 411 s each on 32 vCPUs (AMD EPYC).", "HSE06 single point in our DFT code, 4 runs (2 to 165 atoms): 6 to 212 s each on 16 vCPUs (AMD EPYC).", "HSE06 single point in our DFT code, 11 runs (165 to 166 atoms): 191 to 399 s each on 32 vCPUs (AMD EPYC).", "r²SCAN relaxation in our DFT code, 3 runs (331 atoms): 551 to 1,066 s each on 32 vCPUs (AMD EPYC).", "r²SCAN single point in our DFT code, 2 runs (331 atoms): 494 to 528 s each on 60 vCPUs (Intel Xeon).", "r²SCAN band edges of a bulk crystal in our DFT code, 2 runs (8 atoms): 5 to 12 s each on 16 vCPUs (AMD EPYC).", "HSE06 band edges of a bulk crystal in our DFT code (8 atoms): 25 s on 16 vCPUs (AMD EPYC)."]}